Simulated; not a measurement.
{"material": "IrSn₂ on AlGaAs₂(001)", "family": "metallic compounds on III–V and II–VI semiconductors", "design": {"semiconductor": "AlGaAs2", "face": "(001)", "contact": "IrSn2"}, "name": "IrSn₂ on AlGaAs₂(001)", "semiconductor": "AlGaAs2", "semiconductor_face": "(001)", "contact": "IrSn2", "contact_structure": "relaxed from COD 9009019", "contact_space_group": "Fm-3m", "spin": "none, so any magnetic order is left out", "terminating_element": null, "segregated_element": null, "method": "Periodic cells of alternating semiconductor and contact, each with two interfaces and its own orientation of the contact, which takes the strain. The learned potential PET-MAD chose each cell's endings and arrangement. Our DFT code then relaxed all but the semiconductor's middle in r²SCAN (PAW, 480 eV). A barrier joins r²SCAN's Fermi level to the bulk's HSE06 band edges through the electrostatic potential in that middle, with spin–orbit coupling in the valence edge. It and the interface energy are means of the cell's two interfaces. The interface energy is against the bulk semiconductor and the strained contact, whose strain energy is the learned potential's, at the chemical potentials given, which are in the middle of any range that is left free, and against the pure element for any added atoms. That with no reservoir has each cell at the potentials that favour it least, of those that the two crystals allow with the difference between the two mixed elements held as given. A relaxation has settled once its forces are under 0.12 eV/Å and the next step promises under 0.03 eV, or once they are under 0.35 eV/Å and two steps have gained under 0.03 eV.", "check_against_measurements": {"summary": "This method failed its comparison with measurements on such contacts. Against 47 published barriers of cleanly laid contacts on III–V crystals, nearly all pure metals and two on an antimony-covered face, it was 0.30 eV off (root mean square), and 0.19 eV too low on average. The difference between two contacts on one crystal was 0.22 eV off, which is worse than the 0.17 eV of predicting none, though the difference between two semiconductors under one metal did beat that. These compounds, the ordered alloys and interface energies are unchecked. So these values are this method's, and aren't known to be a real contact's.", "properties": {}}, "notes": ["arsenic's chemical potential is against its layers as r²SCAN relaxed them, which lie much further apart than in grey arsenic", "every interface is clean and at 0 K; the search lets the outer 3 to 4 Å of each crystal mix, which for a reactive metal can take up most or all of the contact, as that may be only 11 Å thick", "the search is short and can miss the lowest arrangement, and the barriers have no image lowering or band bending", "the k-mesh is shifted to leave out the zone's centre, so states at a band's very edge aren't sampled; a negative barrier means that the Fermi level lies in the band, and its size is rough", "VASP supplied the band edges' small steps from the k-mesh to the true extrema, and the spin–orbit shift", "the two mixed elements' chemical potentials differ as the energies of formation of AlAs and GaAs do, or as nearly as the contact allows", "AlGaAs₂ is an ordered crystal, which stands for the alloy with equal parts", "a parent compound's calculated gap is 0.2 to 0.4 eV too narrow, so this crystal's is probably narrower than the real alloy's"], "caution": "Some of these results are doubtful; see the notes after them.", "electron_barrier_eV": 1.0, "hole_barrier_eV": 0.74, "hse06_band_gap_eV": 1.74, "interface_energy_J_per_m2": 1.89, "interface_energy_with_no_reservoir_J_per_m2": 2.15, "values_are": "means over the cells", "cells_without_a_result": 0, "barrier_standard_error_eV": 0.14, "barrier_standard_error_is": "from the 0.14 eV by which such a contact's cells usually scatter", "chemical_potentials_against_the_elements_eV": {"Al": -0.79, "Ga": -0.45, "As": -0.45, "Ir": -0.57, "Sn": -0.29}, "cells": [{"contact_face": "(100)", "contact_strains_percent": [-0.3, -0.3], "area_angstrom2": 80.6, "formula": "Al20As45Ga25Ir16Sn41", "electron_barrier_eV": 1.0, "hole_barrier_eV": 0.74, "interface_energy_J_per_m2": 1.89, "rough_electron_barriers_at_the_semiconductors_upper_and_lower_faces_from_the_field_in_its_middle_eV": [0.88, 1.12], "k_mesh": [4, 4, 1], "largest_force_eV_per_angstrom": 0.205, "relaxation_settled": true, "thickest_mixed_layer_angstrom": 4.0, "contact_atoms": 57, "contact_atoms_over_3.6_angstrom_from_the_semiconductors": 32, "structure_from_the_learned_potential": {"lattice_angstrom": [[4.015, 8.029, 0.0], [-8.029, 4.015, 0.0], [-2.678, 2.268, 42.365]], "species": ["Sn", "Sn", "Sn", "Sn", "Sn", "Sn", "Sn", "Sn", "Ga", "Sn", "Sn", "Sn", "Ir", "Ir", "Ir", "Ir", "Sn", "Sn", "Ga", "Sn", "Sn", "Sn", "Sn", "Ga", "As", "As", "As", "As", "As", "Al", "Al", "Al", "Al", "Al", "As", "As", "As", "As", "As", "Ga", "Ga", "Ga", "Ga", "Ga", "As", "As", "As", "As", "As", "Al", "Al", "Al", "Al", "Al", "As", "As", "As", "As", "As", "Ga", "Ga", "Ga", "Ga", "Ga", "As", "As", "As", "As", "As", "Al", "Al", "Al", "Al", "Al", "As", "As", "As", "As", "As", "Ga", "Ga", "Ga", "Ga", "Ga", "As", "As", "As", "As", "As", "Al", "Al", "Al", "Al", "Al", "As", "As", "As", "As", "As", "Ga", "Ga", "Ga", "Ga", "Ga", "As", "As", "As", "As", "As", "Ga", "Sn", "Sn", "Sn", "Ga", "Ir", "Ir", "Sn", "Sn", "Sn", "Ir", "Sn", "Sn", "Sn", "Sn", "Ir", "Ir", "Ir", "Ir", "Ir", "Sn", "Sn", "Sn", "Sn", "Sn", "Sn", "Sn", "Sn", "Sn", "Sn", "Sn", "Sn", "Sn", "Sn", "Ir", "Ir", "Ir", "Ir"], "cartesian_positions_angstrom": [[-3.002, 10.422, -19.5], [-5.671, 7.471, -20.105], [-1.974, 2.507, -19.541], [-1.047, 5.539, -19.816], [0.214, 2.604, -17.078], [-3.594, 4.665, -17.005], [2.321, 6.6, -16.72], [-6.626, 3.508, -16.807], [-0.532, 5.618, -16.524], [-1.76, 8.378, -16.678], [-4.836, 7.714, -16.812], [-2.787, 1.52, -16.465], [-1.634, 3.78, -15.34], [-5.799, 5.564, -15.472], [0.408, 7.372, -14.993], [-3.64, 9.789, -15.095], [0.019, 2.071, -14.109], [-3.582, 5.236, -14.063], [-6.26, 3.517, -13.899], [2.779, 7.463, -13.717], [-0.229, 5.116, -13.42], [-3.92, 8.026, -13.173], [-0.117, 8.788, -12.817], [-3.93, 3.371, -12.197], [1.887, 4.06, -11.642], [-6.167, 3.962, -11.369], [-1.785, 4.084, -11.271], [1.964, 8.001, -11.239], [-2.104, 8.044, -11.232], [-6.062, 6.078, -10.109], [1.975, 5.925, -9.974], [-1.852, 2.034, -9.908], [-2.088, 10.066, -9.878], [-2.014, 6.025, -9.831], [-4.091, 6.044, -8.573], [-3.983, 2.027, -8.588], [-4.082, 10.02, -8.486], [0.098, 2.014, -8.489], [0.022, 6.018, -8.486], [-4.025, 4.021, -7.137], [0.024, 8.066, -7.11], [-4.032, 8.015, -7.086], [-4.008, 12.038, -7.082], [0.005, 4.018, -7.065], [-6.008, 4.006, -5.671], [2.008, 4.015, -5.644], [2.013, 8.038, -5.664], [-2.023, 4.016, -5.677], [-1.999, 8.03, -5.684], [-2.007, 10.037, -4.256], [-6.022, 6.022, -4.256], [2.007, 6.022, -4.256], [-2.007, 2.007, -4.256], [-2.007, 6.022, -4.256], [0.0, 10.037, -2.844], [-4.015, 6.022, -2.844], [-4.015, 10.037, -2.844], [0.0, 2.007, -2.844], [0.0, 6.022, -2.844], [-4.015, 4.015, -1.422], [-4.015, 8.029, -1.422], [0.0, 0.0, -1.422], [0.0, 4.015, -1.422], [0.0, 8.029, -1.422], [-6.022, 4.015, 0.0], [2.007, 4.015, 0.0], [2.007, 8.029, 0.0], [-2.007, 4.015, 0.0], [-2.007, 8.029, 0.0], [-2.007, 10.037, 1.411], [-6.022, 6.022, 1.411], [2.007, 6.022, 1.411], [-2.007, 2.007, 1.411], [-2.007, 6.022, 1.411], [0.0, 10.037, 2.822], [-4.015, 6.022, 2.822], [-4.015, 10.037, 2.822], [0.0, 2.007, 2.822], [0.0, 6.022, 2.822], [-4.015, 4.015, 4.245], [-4.015, 8.029, 4.245], [0.0, 0.0, 4.245], [0.0, 4.015, 4.245], [0.0, 8.029, 4.245], [-6.011, 4.031, 5.665], [2.018, 4.036, 5.689], [2.013, 8.011, 5.675], [-2.01, 4.045, 5.696], [-2.02, 7.991, 5.662], [-2.112, 10.015, 7.01], [-5.894, 6.038, 7.068], [-2.004, 2.001, 7.036], [-1.991, 6.039, 7.152], [1.948, 6.036, 7.142], [0.092, 2.023, 8.373], [-0.091, 9.903, 8.333], [-4.062, 10.042, 8.546], [-3.956, 6.114, 8.636], [-0.027, 6.025, 8.656], [-3.999, 3.869, 9.675], [-7.996, 4.091, 9.842], [0.147, 3.898, 9.938], [-0.124, 8.086, 10.048], [-4.027, 8.183, 10.191], [-1.985, 3.139, 10.98], [2.018, 8.686, 11.182], [-5.901, 4.021, 11.167], [1.913, 4.213, 11.614], [-2.065, 8.139, 11.737], [-5.392, 6.024, 12.345], [-1.79, 10.428, 13.286], [-2.326, 3.957, 13.398], [1.684, 8.045, 13.832], [-3.107, 6.596, 13.534], [-3.626, 2.219, 14.993], [-3.631, 11.969, 14.634], [-5.971, 6.043, 14.961], [-4.375, 9.719, 15.676], [-1.263, 8.362, 16.037], [-3.598, 7.194, 15.869], [0.582, 5.107, 14.105], [-2.914, 4.659, 16.259], [-5.732, 3.394, 16.442], [-1.057, 1.746, 16.023], [-6.353, 8.138, 16.36], [-0.859, 3.819, 17.71], [-5.05, 5.691, 17.77], [1.033, 8.499, 17.466], [-2.934, 9.664, 18.023], [-7.221, 6.085, 19.312], [-4.834, 11.396, 18.7], [-0.682, 8.778, 19.458], [-5.679, 8.42, 18.984], [-2.765, 4.918, 19.24], [2.379, 6.263, 21.317], [0.313, 6.095, 17.433], [-3.216, 7.535, 19.732], [-2.044, 2.083, 19.305], [-5.55, 3.618, 19.538], [-2.022, 3.475, 21.827], [-7.113, 6.785, 22.261], [-0.823, 9.061, 22.428], [-2.917, 11.025, 22.067], [-7.256, 4.724, 24.061], [-3.319, 2.64, 23.941], [-5.983, 8.884, 23.574], [-1.629, 7.113, 24.077]]}, "structure_relaxed_in_r2scan": {"lattice_angstrom": [[4.015, 8.029, 0.0], [-8.029, 4.015, 0.0], [-2.951, 1.935, 42.429]], "species": ["Sn", "Sn", "Sn", "Sn", "Sn", "Sn", "Sn", "Sn", "Ga", "Sn", "Sn", "Sn", "Ir", "Ir", "Ir", "Ir", "Sn", "Sn", "Ga", "Sn", "Sn", "Sn", "Sn", "Ga", "As", "As", "As", "As", "As", "Al", "Al", "Al", "Al", "Al", "As", "As", "As", "As", "As", "Ga", "Ga", "Ga", "Ga", "Ga", "As", "As", "As", "As", "As", "Al", "Al", "Al", "Al", "Al", "As", "As", "As", "As", "As", "Ga", "Ga", "Ga", "Ga", "Ga", "As", "As", "As", "As", "As", "Al", "Al", "Al", "Al", "Al", "As", "As", "As", "As", "As", "Ga", "Ga", "Ga", "Ga", "Ga", "As", "As", "As", "As", "As", "Al", "Al", "Al", "Al", "Al", "As", "As", "As", "As", "As", "Ga", "Ga", "Ga", "Ga", "Ga", "As", "As", "As", "As", "As", "Ga", "Sn", "Sn", "Sn", "Ga", "Ir", "Ir", "Sn", "Sn", "Sn", "Ir", "Sn", "Sn", "Sn", "Sn", "Ir", "Ir", "Ir", "Ir", "Ir", "Sn", "Sn", "Sn", "Sn", "Sn", "Sn", "Sn", "Sn", "Sn", "Sn", "Sn", "Sn", "Sn", "Sn", "Ir", "Ir", "Ir", "Ir"], "cartesian_positions_angstrom": [[-2.848, 11.531, -20.211], [-4.811, 7.168, -19.65], [-2.833, 1.557, -19.976], [-1.052, 5.213, -19.68], [0.197, 2.601, -16.984], [-3.784, 4.532, -16.851], [2.222, 6.549, -16.846], [-6.878, 3.534, -16.964], [-0.558, 5.658, -16.767], [-1.702, 8.539, -16.246], [-4.788, 7.699, -16.549], [-2.75, 1.563, -16.66], [-1.659, 3.83, -15.381], [-5.908, 5.491, -15.439], [0.422, 7.41, -15.044], [-3.764, 9.828, -15.071], [-0.04, 2.148, -14.01], [-3.644, 5.214, -14.001], [-6.361, 3.565, -13.897], [2.724, 7.528, -13.734], [-0.237, 5.178, -13.539], [-3.946, 8.017, -13.13], [-0.086, 8.808, -12.812], [-3.907, 3.389, -12.148], [1.845, 4.06, -11.631], [-6.162, 3.964, -11.351], [-1.742, 4.056, -11.236], [1.974, 8.01, -11.225], [-2.081, 8.041, -11.241], [-6.066, 6.077, -10.088], [1.956, 5.93, -9.972], [-1.852, 2.027, -9.872], [-2.081, 10.057, -9.871], [-2.018, 6.011, -9.842], [-4.09, 6.05, -8.559], [-3.986, 2.014, -8.562], [-4.085, 10.018, -8.488], [0.099, 2.005, -8.46], [0.007, 6.016, -8.474], [-4.031, 4.021, -7.134], [0.023, 8.052, -7.098], [-4.035, 8.018, -7.083], [-4.008, 12.026, -7.074], [0.0, 4.018, -7.059], [-6.011, 4.005, -5.667], [2.005, 4.014, -5.645], [2.013, 8.037, -5.66], [-2.03, 4.017, -5.677], [-2.004, 8.028, -5.682], [-2.007, 10.037, -4.256], [-6.022, 6.022, -4.256], [2.007, 6.022, -4.256], [-2.007, 2.007, -4.256], [-2.007, 6.022, -4.256], [0.0, 10.037, -2.844], [-4.015, 6.022, -2.844], [-4.015, 10.037, -2.844], [0.0, 2.007, -2.844], [0.0, 6.022, -2.844], [-4.015, 4.015, -1.422], [-4.015, 8.029, -1.422], [0.0, 0.0, -1.422], [0.0, 4.015, -1.422], [0.0, 8.029, -1.422], [-6.022, 4.015, 0.0], [2.007, 4.015, 0.0], [2.007, 8.029, 0.0], [-2.007, 4.015, 0.0], [-2.007, 8.029, 0.0], [-2.007, 10.037, 1.411], [-6.022, 6.022, 1.411], [2.007, 6.022, 1.411], [-2.007, 2.007, 1.411], [-2.007, 6.022, 1.411], [0.0, 10.037, 2.822], [-4.015, 6.022, 2.822], [-4.015, 10.037, 2.822], [0.0, 2.007, 2.822], [0.0, 6.022, 2.822], [-4.015, 4.015, 4.245], [-4.015, 8.029, 4.245], [0.0, 0.0, 4.245], [0.0, 4.015, 4.245], [0.0, 8.029, 4.245], [-6.01, 4.026, 5.652], [2.017, 4.042, 5.678], [2.01, 7.996, 5.668], [-2.011, 4.037, 5.691], [-2.022, 8.007, 5.652], [-2.088, 10.028, 7.018], [-5.887, 6.036, 7.056], [-1.998, 1.985, 7.04], [-1.997, 6.048, 7.137], [1.96, 6.026, 7.149], [0.104, 2.005, 8.35], [-0.078, 9.917, 8.346], [-4.04, 10.055, 8.532], [-3.952, 6.107, 8.618], [-0.037, 6.033, 8.628], [-4.012, 3.884, 9.703], [-8.004, 4.096, 9.848], [0.113, 3.9, 9.885], [-0.108, 8.094, 10.044], [-3.977, 8.194, 10.148], [-1.988, 3.136, 10.972], [2.03, 8.699, 11.186], [-5.924, 4.044, 11.188], [1.908, 4.279, 11.491], [-2.044, 8.202, 11.709], [-5.378, 6.121, 12.263], [-1.691, 10.475, 13.316], [-2.254, 4.0, 13.399], [1.824, 8.08, 13.889], [-3.074, 6.575, 13.454], [-3.501, 2.228, 14.961], [-3.574, 11.946, 14.712], [-5.821, 5.929, 14.917], [-4.313, 9.645, 15.6], [-1.184, 8.354, 15.976], [-3.509, 7.15, 15.841], [0.645, 5.175, 13.96], [-2.785, 4.594, 16.338], [-5.607, 3.336, 16.442], [-0.873, 1.923, 15.999], [-6.436, 8.066, 16.184], [-0.774, 3.832, 17.867], [-4.793, 5.547, 17.838], [1.18, 8.525, 17.256], [-2.813, 9.722, 18.163], [-7.125, 6.188, 19.22], [-4.648, 11.675, 18.562], [-0.848, 8.148, 19.182], [-4.838, 8.066, 18.366], [-2.405, 5.517, 19.319], [1.484, 6.567, 20.618], [0.588, 6.021, 17.492], [-3.296, 9.218, 20.824], [-2.48, 2.319, 19.271], [-5.222, 3.55, 19.528], [-2.714, 4.491, 22.252], [-6.851, 6.414, 22.282], [-0.717, 8.425, 22.402], [-4.823, 10.517, 22.94], [-7.728, 4.525, 24.094], [-3.781, 2.465, 23.903], [-5.579, 8.584, 24.482], [-1.676, 6.499, 23.991]]}}], "notes_on_the_results": {"notes": ["in its cell the two crystals have mixed, so the interface isn't abrupt: the barrier there is that of the mixed layer found, and not of the contact's own crystal and face, and the interface energy includes the heat of that reaction, as far as this thin cell and short search let it go", "the search could add or remove atoms at the chemical potentials given, as if from a reservoir, and the interface energy includes what that gained; had the two crystals been their only source, with pure elements left over or the alloy's proportions shifted, the same cells would give 2.15 J/m², or less if those elements reacted in turn", "along (001) this ordered alloy is a stack of pure planes, and the search tried only three of each face's four endings, so which parent compound's layer meets the contact, and a surplus of up to a plane, may come from that limit or from only a slight preference"]}, "run_times": ["structure search with the learned potential PET-MAD (147 atoms): 508 s on 16 vCPUs (Intel Xeon).", "r²SCAN relaxation in our DFT code (147 atoms): 1,260 s on 16 vCPUs (Intel Xeon).", "r²SCAN single point in our DFT code (147 atoms): 930 s on 60 vCPUs (Intel Xeon)."]}